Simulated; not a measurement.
{"formula": "SrLa2O4", "space_group": "Fd-3m", "property": "self-trapping of a carrier as a small polaron", "of": {"carrier": "electron"}, "method": {"name": "r²SCAN supercell at one k-point, searched from several distortions in PBEsol, with the carrier's self-interaction avoided by taking its energy from an orbital of the distorted, neutral cell and its forces from a run with a twentieth of it, and corrected for the cell's size", "program": "VASP 6.6.1, with our DFT code for the permittivities, and pydefect 0.10.1 for the correction", "known_error": "In 34 cases in oxides and halides, of which only three were free holes, it agreed with measurement on whether a carrier traps itself."}, "notes": ["The supercell has 56 atoms, and its images lie 10.3 Å apart. In that cell, at one mean-value k-point, away from Γ, VASP relaxed two starting distortions with PBEsol, and then with r²SCAN the two lowest that stayed localised. In r²SCAN, at that k-point, the undistorted cell's lowest empty orbital is 86% on La, 8% on Sr and 6% on O, counting only what lies within spheres about the atoms, which would miss much of it if it is s-like. The electron's level is the energy of the lowest empty orbital of the distorted, neutral cell.", "The remaining notes are on the crystal's structure and ground state.", "The gap in r²SCAN is typically 20 to 30% too narrow, by our tests."], "caution": "Some of these results are doubtful; see the notes after them.", "structure": {"origin_choice": 2, "cell": {"a": 10.321}, "sites": [["Sr", "8a", 0.125, 0.125, 0.125], ["La", "16d", 0.5, 0.5, 0.5], ["O", "32e", 0.264, 0.264, 0.264]], "relaxed_in": "r²SCAN", "starting_structure": "a calculated one from the Materials Project"}, "values": {"trapping_energy_eV": null}, "ground_state": {"method": "r²SCAN", "program": "our DFT code", "energy_above_hull_meV_per_atom": 72, "magnetic_order": "none"}, "notes_on_the_results": {"notes": ["Self-trapping energy: not settled, since the electron is bound by 0.05 eV on La, whose empty 4f levels r²SCAN puts too low, so neither the site nor the energy can be trusted.", "In the lowest state whose relaxation finished in r²SCAN, the electron gains 0.05 eV over a free one at the conduction-band bottom, and its level lies 1.09 eV below that edge. These numbers, and the structure below, are only for information and may be wrong.", "The carrier is shared by two La, which close from 3.65 to 3.49 Å and hold 28% of its orbital each.", "These energies already include pydefect's correction for the cell's small size, mostly for the ions' polarisation beyond it. It lowers the electron's energy by 0.40 eV and deepens its level by 0.80 eV, but those parts depend on the supercell. The correction uses a high-frequency permittivity of 3.6, and a static permittivity of 16.8.", "The remaining notes are on the crystal's structure and ground state.", "Another structure of this formula, one from the Materials Project in space group Pnma, lies 30 meV per atom below the crystal."]}, "run_times": {"this_property": ["Our DFT code, r²SCAN single point (14 atoms, 4×4×4 k-mesh): 8 s on 4 vCPUs (AMD EPYC).", "Our DFT code, r²SCAN DFPT Γ-point phonons, permittivity and Born charges with their ground state (14 atoms, 4×4×4 k-mesh, further k-points of its own for the field's response): 31 s on 16 vCPUs (AMD EPYC).", "pydefect, finite-size charge corrections, 4 runs: 3 to 6 s each on 4 vCPUs (AMD EPYC), summing to 18 s."]}}